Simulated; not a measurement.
{"formula": "CaFeB4", "space_group": "Cmmm", "property": "magnetic ground state among collinear orders", "method": {"name": "r²SCAN", "program": "dft", "known_error": "On metals of V to Ni other than oxides and halides in our tests, it told rightly whether a magnet has a net moment or is an antiferromagnet in 82 of 96, made strong magnets' net moments 14% too large on average, and gave moments to 13 of 22 that have no magnetic order. Its competing phases and elements may have used any of our builds. Put on one zero, their energies agreed within 0.13 meV per atom in nine of ten, but about one magnetic run in fifty ended in another state."}, "notes": ["The moments are spins alone, and a site's is that within a sphere whose radius is about 0.4 of its atom's shortest bond.", "r²SCAN puts the magnetic metals Cr, Fe and Co too low in energy beside many of their compounds, so one that has been made can seem unstable, most of all where that element is among its competing phases.", "Plain r²SCAN's moments in the antiferromagnetic metals that we tested were about right where the measured ones are large, but 1 to 2 μB too high where those are about 2 μB or less. Plain r²SCAN also gives moments, small or large, to many metals that have no magnetic order."], "caution": "Some of these results are doubtful; see the notes after them.", "structure": {"cell": {"a": 7.267, "b": 9.352, "c": 3.326}, "sites": [["Ca", "4i", 0, 0.1982, 0], ["Fe", "4g", 0.3349, 0, 0], ["B", "4h", 0.1346, 0, 0.5], ["B", "4j", 0, 0.4094, 0.5], ["B", "8q", 0.2213, 0.3449, 0.5]], "relaxed_in": "r²SCAN", "starting_structure": "a calculated one, made by putting other elements into a structure from the Materials Project or the Crystallography Open Database and relaxing it with the learned potential PET-OMat"}, "values": {"magnetic_order": "antiferromagnetic", "kind_of_order_is_decided_in_this_method": true, "net_moment_μB_per_formula_unit": 0.0, "site_moments_μB": {"Fe": [1.27, -1.27]}, "list_of_orders": [{"order": "the ground state's order (spins opposed in none of the Fe–Fe pairs at 2.44 Å, all at 3.32 Å and none at 4.83 Å)", "energy_meV_per_magnetic_atom": -36}, {"order": "spins opposed in none of the Fe–Fe pairs at 2.44 Å, all at 3.32 Å and half at 4.83 Å", "energy_meV_per_magnetic_atom": -26}, {"order": "spins opposed in none of the Fe–Fe pairs at 2.44 Å, all at 3.32 Å and all at 4.83 Å", "energy_meV_per_magnetic_atom": -22}, {"order": "spins opposed in none of the Fe–Fe pairs at 2.44 Å, none at 3.32 Å and half at 4.83 Å", "energy_meV_per_magnetic_atom": -12.4}, {"order": "parallel spins", "energy_meV_per_magnetic_atom": 0}, {"order": "spins opposed in all of the Fe–Fe pairs at 2.44 Å, all at 3.32 Å and half at 4.83 Å (0.7 μB on Fe)", "energy_meV_per_magnetic_atom": 107}]}, "ground_state": {"method": "r²SCAN", "program": "dft", "energy_above_hull_meV_per_atom": 51}, "notes_on_the_results": {"notes": ["By their coarse meshes of k-points, the list's energies can be several meV off.", "Spins are parallel out to 2.40 Å, and opposed in all of the Fe–Fe pairs at 3.33 Å and in all at 4.10 Å. The spins form alternating (001) layers, 3.3 Å apart.", "This is the lowest state found from 18 collinear starts. The list's distances and energies, per Fe, are from rougher runs with fewer k-points, on the structure relaxed from parallel spins. With the two compared states relaxed and with the full k-points, this state lies 39 meV per Fe below parallel spins. The list leaves out further states, from −7.3 up."]}}